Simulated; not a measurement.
{"series": "Na on In's site in different crystals", "what_changes": "the host, in order of its band gap", "about": "These values are gathered from the members' own records, and the series may have further members that aren't given here. A pair of members is compared in the methods that have both. The methods disagree on it if two put it in opposite orders, each by more than any stated margin, and it's otherwise too close to tell if one is within that margin. Signs are counted likewise. A percentage is null where the mean size is within the margin. Agreement between methods doesn't show that they're right.", "quantities": [{"quantity": "the donor level, at which it stops being positive, in eV below the conduction-band bottom", "methods_and_checks": ["Each member is one guest atom in a supercell at one k-point, corrected for the cell's size, and usually by a larger cell in r²SCAN, which in narrow gaps has four. With VASP its structures were searched for in PBEsol and relaxed in r²SCAN, with rVV10 where that is named. The hybrids HSE06 and DD-RSH-CAM, in our DFT code, start mainly from those and from each other's, and r²SCAN's levels are set against HSE06's band edges, so the three aren't independent. Spin–orbit coupling is left out. Where an element has several sites, members may be on different ones. A value that isn't settled is left out, and the members' own records have further doubts. On 104 measured levels r²SCAN was 14% of the gap off on average, which passed our mark. It missed on 3d metals on a site and in Ge. On 105 measured levels HSE06 was 13% of the gap off on average, which passed our mark. It missed on 3d metals on a site, on interstitials and in Ge. On 98 measured levels DD-RSH-CAM was 16% of the gap off on average, which passed our mark. It missed on 3d metals on a site, on interstitials, in Ge, on single acceptors, on interstitial hydrogen and on 3d metals. The tests of the method as it's run here weren't blind: the calculation, and our rules for which values count, were refined after results on those cases had been seen, though nothing was fitted to them. In earlier blind tests against measurement, all three passed our mark on hydrogen and missed it on single donors, and r²SCAN passed it on 3d metals and missed it on single acceptors. A level in the gap is never negative, so the tally of signs says nothing here."], "members": [{"member": "InN (P6_3mc)", "note": "None is counted, though there may be one, in HSE06 and DD-RSH-CAM. It isn't settled in r²SCAN."}, {"member": "InSb (F-43m)", "note": "None is counted, though there may be one, in HSE06. It isn't settled in r²SCAN+rVV10 and DD-RSH-CAM."}, {"member": "InAs (F-43m)", "note": "None is counted, though there may be one, in r²SCAN+rVV10. It isn't settled in HSE06 and DD-RSH-CAM. It has no larger supercell."}, {"member": "In3AlAs4 (P-43m)", "note": "It is (+2/0) in DD-RSH-CAM. A spread carrier makes it less sure in DD-RSH-CAM. None was found in HSE06. None is counted, though there may be one, in r²SCAN+rVV10.", "DD-RSH-CAM": 1.14}, {"member": "InP (F-43m)", "note": "None is counted, though there may be one, in each method. It was also given starting structures that our other runs suggested, which other members may have lacked."}, {"member": "In2O3 (Ia-3)", "note": "None is counted, though there may be one, in r²SCAN.", "HSE06": 1.36, "DD-RSH-CAM": 1.43}, {"member": "ZnInGaO4 (R3m)", "note": "None is counted, though there may be one, in each method. In DD-RSH-CAM a state came from a start with a further trapped hole, which r²SCAN wasn't given."}, {"member": "InAl3As4 (P-43m)", "note": "None was found in r²SCAN. None is counted, though there may be one, in HSE06 and DD-RSH-CAM."}, {"member": "InAlP2 (P-4m2)", "note": "It is (+1/−1) in r²SCAN. It has no larger supercell.", "r²SCAN": 1.87, "HSE06": 1.91, "DD-RSH-CAM": 1.96}, {"member": "InAl3P4 (P-43m)", "r²SCAN": 2.04, "HSE06": 2.15, "DD-RSH-CAM": 2.18}, {"member": "InAl7N8 (Cm)", "note": "It isn't settled in r²SCAN. In HSE06 and DD-RSH-CAM a state came from a start with a further trapped hole, which r²SCAN wasn't given.", "HSE06": 3.66, "DD-RSH-CAM": 3.73}], "agreement": {"margin": 0.05, "all methods": {"on_each_member's_sign": {"agree": 4, "disagree": 0}, "on_each_pair's_order": {"agree": 6, "disagree": 0}}, "HSE06 against DD-RSH-CAM": {"on_each_member's_sign": {"agree": 4, "disagree": 0}, "on_each_pair's_order": {"agree": 6, "disagree": 0}, "mean_difference": -0.055, "mean_absolute_difference_as_percent_of_the_mean_size": 2.4, "mean_absolute_difference_in_changes_between_members_as_percent_of_their_mean_size": 2.0}, "r²SCAN against DD-RSH-CAM": {"on_each_member's_sign": {"agree": 2, "disagree": 0}, "on_each_pair's_order": {"agree": 1, "disagree": 0}, "mean_difference": -0.115, "mean_absolute_difference_as_percent_of_the_mean_size": 5.6, "mean_absolute_difference_in_changes_between_members_as_percent_of_their_mean_size": 22.7}}}, {"quantity": "the acceptor level, at which it turns negative, in eV above the valence-band top", "methods_and_checks": ["Each member is one guest atom in a supercell at one k-point, corrected for the cell's size, and usually by a larger cell in r²SCAN, which in narrow gaps has four. With VASP its structures were searched for in PBEsol and relaxed in r²SCAN, with rVV10 where that is named. The hybrids HSE06 and DD-RSH-CAM, in our DFT code, start mainly from those and from each other's, and r²SCAN's levels are set against HSE06's band edges, so the three aren't independent. Spin–orbit coupling is left out. Where an element has several sites, members may be on different ones. A value that isn't settled is left out, and the members' own records have further doubts. On 104 measured levels r²SCAN was 14% of the gap off on average, which passed our mark. It missed on 3d metals on a site and in Ge. On 105 measured levels HSE06 was 13% of the gap off on average, which passed our mark. It missed on 3d metals on a site, on interstitials and in Ge. On 98 measured levels DD-RSH-CAM was 16% of the gap off on average, which passed our mark. It missed on 3d metals on a site, on interstitials, in Ge, on single acceptors, on interstitial hydrogen and on 3d metals. The tests of the method as it's run here weren't blind: the calculation, and our rules for which values count, were refined after results on those cases had been seen, though nothing was fitted to them. In earlier blind tests against measurement, all three passed our mark on hydrogen and missed it on single donors, and r²SCAN passed it on 3d metals and missed it on single acceptors. A level in the gap is never negative, so the tally of signs says nothing here."], "members": [{"member": "InN (P6_3mc)", "note": "None is counted, though there may be one, in DD-RSH-CAM. It isn't settled in r²SCAN.", "HSE06": 0.56}, {"member": "InAs (F-43m)", "note": "It is probably shallower than is given in r²SCAN+rVV10. It isn't settled in HSE06 and DD-RSH-CAM. It has no larger supercell.", "r²SCAN+rVV10": 0.13}, {"member": "In3AlAs4 (P-43m)", "note": "A spread carrier makes it less sure in HSE06 and DD-RSH-CAM. It isn't settled in r²SCAN+rVV10.", "HSE06": 0.41, "DD-RSH-CAM": 0.45}, {"member": "InP (F-43m)", "note": "It isn't settled in r²SCAN+rVV10. It was also given starting structures that our other runs suggested, which other members may have lacked.", "HSE06": 0.31, "DD-RSH-CAM": 0.36}, {"member": "In2O3 (Ia-3)", "note": "It is (0/−2) in HSE06 and DD-RSH-CAM. It rests on a trapped carrier's orbital in r²SCAN.", "r²SCAN": 1.51, "HSE06": 1.56, "DD-RSH-CAM": 2.39}, {"member": "ZnInGaO4 (R3m)", "note": "It isn't settled in r²SCAN. In DD-RSH-CAM a state came from a start with a further trapped hole, which r²SCAN wasn't given.", "HSE06": 0.79, "DD-RSH-CAM": 2.07}, {"member": "InAl3As4 (P-43m)", "note": "It isn't settled in r²SCAN.", "HSE06": 0.58, "DD-RSH-CAM": 0.66}, {"member": "InAlP2 (P-4m2)", "note": "It is (+1/−1) in r²SCAN. It has no larger supercell.", "r²SCAN": 0.4, "HSE06": 0.49, "DD-RSH-CAM": 0.59}, {"member": "InAl3P4 (P-43m)", "r²SCAN": 0.82, "HSE06": 0.68, "DD-RSH-CAM": 0.81}, {"member": "InAl7N8 (Cm)", "note": "It isn't settled in r²SCAN. In HSE06 and DD-RSH-CAM a state came from a start with a further trapped hole, which r²SCAN wasn't given.", "HSE06": 1.44, "DD-RSH-CAM": 2.06}], "agreement": {"margin": 0.05, "all methods": {"on_each_member's_sign": {"agree": 8, "disagree": 0}, "on_each_pair's_order": {"agree": 27, "disagree": 0, "too_close_to_tell": 1}}, "DD-RSH-CAM against HSE06": {"on_each_member's_sign": {"agree": 8, "disagree": 0}, "on_each_pair's_order": {"agree": 27, "disagree": 0, "too_close_to_tell": 1}, "mean_difference": 0.391, "mean_absolute_difference_as_percent_of_the_mean_size": 50.0, "mean_absolute_difference_in_changes_between_members_as_percent_of_their_mean_size": 95.5}, "r²SCAN against HSE06": {"on_each_member's_sign": {"agree": 3, "disagree": 0}, "on_each_pair's_order": {"agree": 3, "disagree": 0}, "mean_difference": 0.0, "mean_absolute_difference_as_percent_of_the_mean_size": 10.3, "mean_absolute_difference_in_changes_between_members_as_percent_of_their_mean_size": 21.5}}}, {"quantity": "formation energy from the elements at 0 K, with the Fermi level in mid-gap, in eV", "methods_and_checks": ["The guest comes from its element at 0 K, and any atom that it replaces returns to its own, so no compound limits their chemical potentials. The Fermi level is in the middle of HSE06's gap, and each method has its own lowest charge there. The elements have r²SCAN's structures and magnetic orders in each method, but for weak moments and moves worth under 0.05 eV, and any change that r²SCAN found in a larger supercell is added in each. Unless it's noted otherwise, the r²SCAN and rev-vdW-DF2 values are VASP's, shifted by our DFT code's difference from it on single points in r²SCAN. The HSE06 value comes from the same code and supercells as its levels, with no dispersion forces. The rev-vdW-DF2 value comes from single points in VASP on r²SCAN's structures and spins, at each charge within 0.5 eV of the lowest in r²SCAN. HSE06's and rev-vdW-DF2's formation energies haven't been checked against measurements."], "members": [{"member": "InN (P6_3mc)", "HSE06": 3.92}, {"member": "InAs (F-43m)", "note": "It has no larger supercell.", "r²SCAN+rVV10": 2.06, "rev-vdW-DF2": 1.93}, {"member": "In3AlAs4 (P-43m)", "note": "The charge in mid-gap is −1 in r²SCAN+rVV10, −2 in HSE06.", "r²SCAN+rVV10": 1.93, "HSE06": 2.17}, {"member": "InP (F-43m)", "note": "The charge in mid-gap is −1 in r²SCAN+rVV10, −2 in HSE06. It was also given starting structures that our other runs suggested, which other members may have lacked.", "r²SCAN+rVV10": 2.16, "HSE06": 2.32}, {"member": "In2O3 (Ia-3)", "r²SCAN": 4.25, "HSE06": 3.95, "rev-vdW-DF2": 3.78}, {"member": "ZnInGaO4 (R3m)", "note": "In DD-RSH-CAM a state came from a start with a further trapped hole, which r²SCAN wasn't given.", "r²SCAN": 3.72, "HSE06": 3.7, "rev-vdW-DF2": 3.45}, {"member": "InAl3As4 (P-43m)", "r²SCAN": 1.71, "HSE06": 1.85, "rev-vdW-DF2": 1.53}, {"member": "InAlP2 (P-4m2)", "note": "It has no larger supercell.", "r²SCAN": 1.85, "HSE06": 1.93, "rev-vdW-DF2": 1.58}, {"member": "InAl3P4 (P-43m)", "r²SCAN": 2.4, "HSE06": 2.47, "rev-vdW-DF2": 2.12}, {"member": "InAl7N8 (Cm)", "note": "In HSE06 and DD-RSH-CAM a state came from a start with a further trapped hole, which r²SCAN wasn't given.", "r²SCAN": 2.95}], "agreement": {"margin": 0.1, "all methods": {"on_each_member's_sign": {"agree": 8, "disagree": 0}, "on_each_pair's_order": {"agree": 10, "disagree": 0, "too_close_to_tell": 1}}, "rev-vdW-DF2 against HSE06": {"on_each_member's_sign": {"agree": 5, "disagree": 0}, "on_each_pair's_order": {"agree": 9, "disagree": 0, "too_close_to_tell": 1}, "mean_difference": -0.288, "mean_absolute_difference_as_percent_of_the_mean_size": 10.4, "mean_absolute_difference_in_changes_between_members_as_percent_of_their_mean_size": 7.7}, "r²SCAN against HSE06": {"on_each_member's_sign": {"agree": 5, "disagree": 0}, "on_each_pair's_order": {"agree": 9, "disagree": 0, "too_close_to_tell": 1}, "mean_difference": 0.006, "mean_absolute_difference_as_percent_of_the_mean_size": 4.4, "mean_absolute_difference_in_changes_between_members_as_percent_of_their_mean_size": 16.4}, "r²SCAN+rVV10 against HSE06": {"on_each_member's_sign": {"agree": 2, "disagree": 0}, "on_each_pair's_order": {"agree": 1, "disagree": 0}, "mean_difference": -0.2, "mean_absolute_difference_as_percent_of_the_mean_size": 8.9, "mean_absolute_difference_in_changes_between_members_as_percent_of_their_mean_size": 53.3}}}]}